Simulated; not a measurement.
{"material": "amorphous Sc₀.₆Ge₀.₄O₁.₇ on 4H-SiC", "family": "amorphous insulators on GaN and silicon carbide", "design": {"channel": "4H-SiC", "host": "Sc", "guest": "Ge", "share": 0.4, "nitrogen": 0}, "what": "one periodic stack of amorphous Sc₀.₆Ge₀.₄O₁.₇ and 4H-SiC(0001), with two interfaces", "formula": "Sc24C120Ge16H24O80Si120", "method": "Quenched from the melt with the learned potential PET-MAD, and partly relaxed in r²SCAN with the channel's inner planes held. The barriers use this stack's line-up, HSE06 edges for the channel, and dielectric-dependent PBE0 edges for the vibrating glass. The channel is two mirrored halves, whose backs are capped with hydrogen and face each other across a gap.", "check_against_measurements": {"summary": "Barriers for holes were compared with 18 photoemission values from three groups, mostly of simple oxides on GaN. A change of insulator within one group's values was 0.63 eV off, against 1.03 eV for predicting no change, but among the metal oxides alone it was hardly better than predicting no change. Barriers for electrons failed the same check (1.6 eV off, no better than no change), and oxynitrides, the interface's own dipole and the other properties are unchecked.", "properties": {"barrier for holes": {"bar": "missed, with an error in a change of 0.63 eV, where 0.5 was allowed and predicting no change gives 1.03", "least_change_taken_as_resolved": "0.65 eV"}}, "failed": {"barrier for electrons": "an error in a change of 1.63 eV, against a bar of 0.50 and 1.60 for predicting no change"}}, "known_limit": "Against 12 measured cases on GaN and SiC, ten of this method's conduction edges were within about 0.8 eV, as often high as low. MgO's was about 3 eV too low, and that of an oxide of Al and Ti 1.5 eV too high. So a change in the barrier for electrons between insulators was no better than predicting none.", "caveats": ["By our own rule, a cell is partly crystallised if its cations' strongest Bragg peak is over half a perfect crystal's. Glassy ones have 0.15 to 0.4 of it, and some lie between.", "The hybrid's gaps of these glasses can miss those of real films by about 2 eV either way. Silica's is 9.9 eV against a measured 8.9 (Afanas'ev and Stesmans, 2000), and MgO's barriers on GaN are 2.3 eV for holes and 0.1 for electrons, against a measured 1.2 and 2.8 (Supardan and colleagues, 2019)."], "quench_ps": 13.8, "partly_crystallised": false, "strongest_bragg_peak_of_the_cations": 0.18, "barriers_ev": {"electrons": 0.591, "holes": 2.32}, "r2scan_gap_at_one_k_point_ev": 2.932, "largest_force_left_ev_angstrom": 0.098, "structure_from_learned_potential": {"lattice_angstrom": [[9.228, 5.328, 0.0], [-9.228, 5.328, 0.0], [0.0, 0.0, 45.612]], "sites_fractional": [["Si", 0.9997, 0.4998, 0.6006], ["Si", 0.1671, 0.8352, 0.5998], ["Si", 0.9978, 0.004, 0.6], ["Si", 0.1659, 0.3362, 0.6006], ["Si", 0.3342, 0.6692, 0.6016], ["Si", 0.3322, 0.1693, 0.5993], ["Si", 0.4968, 0.5016, 0.6029], ["Si", 0.6635, 0.8398, 0.6007], ["Si", 0.4997, 0.0032, 0.5997], ["Si", 0.6647, 0.3359, 0.6007], ["Si", 0.8406, 0.678, 0.6035], ["Si", 0.8365, 0.1732, 0.6007], ["C", 0.1665, 0.6676, 0.5872], ["C", 0.3334, 0.0029, 0.5864], ["C", 0.1663, 0.1697, 0.5871], ["C", 0.3323, 0.5021, 0.5872], ["C", 0.4972, 0.8361, 0.5866], ["C", 0.4992, 0.3364, 0.587], ["C", 0.6681, 0.6706, 0.5896], ["C", 0.8322, 0.0039, 0.5867], ["C", 0.6676, 0.17, 0.5871], ["C", 0.833, 0.5052, 0.5888], ["C", 0.0017, 0.8386, 0.5868], ["C", 0.0013, 0.3358, 0.5861], ["Si", 0.1667, 0.6664, 0.5458], ["Si", 0.3333, 0.0004, 0.5452], ["Si", 0.1666, 0.1673, 0.5455], ["Si", 0.333, 0.5004, 0.546], ["Si", 0.4993, 0.8336, 0.5455], ["Si", 0.4999, 0.3342, 0.5457], ["Si", 0.6671, 0.6671, 0.5468], ["Si", 0.833, 0.0006, 0.5456], ["Si", 0.667, 0.1672, 0.5456], ["Si", 0.833, 0.5013, 0.5464], ["Si", 0.9997, 0.8338, 0.5456], ["Si", 0.0004, 0.3338, 0.5453], ["C", 0.1667, 0.5, 0.5319], ["C", 0.3333, 0.8333, 0.5319], ["C", 0.1667, 1.0, 0.5319], ["C", 0.3333, 0.3333, 0.5319], ["C", 0.5, 0.6667, 0.5319], ["C", 0.5, 0.1667, 0.5319], ["C", 0.6667, 0.5, 0.5319], ["C", 0.8333, 0.8333, 0.5319], ["C", 0.6667, 1.0, 0.5319], ["C", 0.8333, 0.3333, 0.5319], ["C", 0.0, 0.6667, 0.5319], ["C", 0.0, 0.1667, 0.5319], ["Si", 0.1667, 0.5, 0.4904], ["Si", 0.3333, 0.8333, 0.4904], ["Si", 0.1667, 1.0, 0.4904], ["Si", 0.3333, 0.3333, 0.4904], ["Si", 0.5, 0.6667, 0.4904], ["Si", 0.5, 0.1667, 0.4904], ["Si", 0.6667, 0.5, 0.4904], ["Si", 0.8333, 0.8333, 0.4904], ["Si", 0.6667, 1.0, 0.4904], ["Si", 0.8333, 0.3333, 0.4904], ["Si", 0.0, 0.6667, 0.4904], ["Si", 0.0, 0.1667, 0.4904], ["C", 0.1667, 0.6667, 0.4766], ["C", 0.3333, 0.0, 0.4766], ["C", 0.1667, 0.1667, 0.4766], ["C", 0.3333, 0.5, 0.4766], ["C", 0.5, 0.8333, 0.4766], ["C", 0.5, 0.3333, 0.4766], ["C", 0.6667, 0.6667, 0.4766], ["C", 0.8333, 0.0, 0.4766], ["C", 0.6667, 0.1667, 0.4766], ["C", 0.8333, 0.5, 0.4766], ["C", 0.0, 0.8333, 0.4766], ["C", 0.0, 0.3333, 0.4766], ["Si", 0.1667, 0.6667, 0.4352], ["Si", 0.3333, 0.0, 0.4352], ["Si", 0.1667, 0.1667, 0.4352], ["Si", 0.3333, 0.5, 0.4352], ["Si", 0.5, 0.8333, 0.4352], ["Si", 0.5, 0.3333, 0.4352], ["Si", 0.6667, 0.6667, 0.4352], ["Si", 0.8333, 0.0, 0.4352], ["Si", 0.6667, 0.1667, 0.4352], ["Si", 0.8333, 0.5, 0.4352], ["Si", 0.0, 0.8333, 0.4352], ["Si", 0.0, 0.3333, 0.4352], ["C", 1.0, 0.5, 0.4215], ["C", 0.1667, 0.8333, 0.4215], ["C", 0.0, 0.0, 0.4215], ["C", 0.1667, 0.3333, 0.4215], ["C", 0.3333, 0.6667, 0.4215], ["C", 0.3333, 0.1667, 0.4215], ["C", 0.5, 0.5, 0.4215], ["C", 0.6667, 0.8333, 0.4215], ["C", 0.5, 1.0, 0.4215], ["C", 0.6667, 0.3333, 0.4215], ["C", 0.8333, 0.6667, 0.4215], ["C", 0.8333, 0.1667, 0.4215], ["Si", 1.0, 0.5, 0.38], ["Si", 0.1667, 0.8333, 0.38], ["Si", 0.0, 0.0, 0.38], ["Si", 0.1667, 0.3333, 0.38], ["Si", 0.3333, 0.6667, 0.38], ["Si", 0.3333, 0.1667, 0.38], ["Si", 0.5, 0.5, 0.38], ["Si", 0.6667, 0.8333, 0.38], ["Si", 0.5, 1.0, 0.38], ["Si", 0.6667, 0.3333, 0.38], ["Si", 0.8333, 0.6667, 0.38], ["Si", 0.8333, 0.1667, 0.38], ["C", 0.1667, 0.6667, 0.3662], ["C", 0.3333, 0.0, 0.3662], ["C", 0.1667, 0.1667, 0.3662], ["C", 0.3333, 0.5, 0.3662], ["C", 0.5, 0.8333, 0.3662], ["C", 0.5, 0.3333, 0.3662], ["C", 0.6667, 0.6667, 0.3662], ["C", 0.8333, 0.0, 0.3662], ["C", 0.6667, 0.1667, 0.3662], ["C", 0.8333, 0.5, 0.3662], ["C", 0.0, 0.8333, 0.3662], ["C", 0.0, 0.3333, 0.3662], ["H", 0.1667, 0.6667, 0.3427], ["H", 0.3333, 0.0, 0.3427], ["H", 0.1667, 0.1667, 0.3427], ["H", 0.3333, 0.5, 0.3427], ["H", 0.5, 0.8333, 0.3427], ["H", 0.5, 0.3333, 0.3427], ["H", 0.6667, 0.6667, 0.3427], ["H", 0.8333, 0.0, 0.3427], ["H", 0.6667, 0.1667, 0.3427], ["H", 0.8333, 0.5, 0.3427], ["H", 0.0, 0.8333, 0.3427], ["H", 0.0, 0.3333, 0.3427], ["Si", 0.9996, 0.5018, 0.9988], ["Si", 0.1706, 0.8368, 0.9992], ["Si", 0.005, 0.0063, 0.9985], ["Si", 0.1662, 0.3339, 0.9992], ["Si", 0.3342, 0.666, 0.999], ["Si", 0.332, 0.168, 0.0011], ["Si", 0.5049, 0.5031, 0.0011], ["Si", 0.6727, 0.8346, 0.9998], ["Si", 0.4999, 0.0006, 0.0006], ["Si", 0.6674, 0.3391, 0.0013], ["Si", 0.8365, 0.6688, 0.0012], ["Si", 0.8293, 0.1688, 0.9973], ["C", 0.1686, 0.6681, 0.0129], ["C", 0.3342, 0.0014, 0.0142], ["C", 0.1668, 0.1689, 0.0143], ["C", 0.3353, 0.5015, 0.013], ["C", 0.5021, 0.8328, 0.0128], ["C", 0.4999, 0.3348, 0.0144], ["C", 0.6704, 0.6693, 0.0147], ["C", 0.8364, 0.005, 0.0124], ["C", 0.6663, 0.1697, 0.0134], ["C", 0.8354, 0.5026, 0.0145], ["C", 0.003, 0.8373, 0.0128], ["C", 0.9979, 0.3338, 0.0123], ["Si", 0.1671, 0.6668, 0.0547], ["Si", 0.3332, 1.0, 0.0553], ["Si", 0.1661, 0.1668, 0.0552], ["Si", 0.3334, 0.5003, 0.0549], ["Si", 0.5001, 0.8328, 0.0548], ["Si", 0.4998, 0.3334, 0.0556], ["Si", 0.6674, 0.6673, 0.0556], ["Si", 0.8344, 0.0016, 0.0545], ["Si", 0.667, 0.1673, 0.055], ["Si", 0.834, 0.5004, 0.0555], ["Si", 0.0007, 0.8344, 0.0548], ["Si", 0.9991, 0.3329, 0.0543], ["C", 0.1667, 0.5, 0.0689], ["C", 0.3333, 0.8333, 0.0689], ["C", 0.1667, 1.0, 0.0689], ["C", 0.3333, 0.3333, 0.0689], ["C", 0.5, 0.6667, 0.0689], ["C", 0.5, 0.1667, 0.0689], ["C", 0.6667, 0.5, 0.0689], ["C", 0.8333, 0.8333, 0.0689], ["C", 0.6667, 1.0, 0.0689], ["C", 0.8333, 0.3333, 0.0689], ["C", 0.0, 0.6667, 0.0689], ["C", 0.0, 0.1667, 0.0689], ["Si", 0.1667, 0.5, 0.1104], ["Si", 0.3333, 0.8333, 0.1104], ["Si", 0.1667, 1.0, 0.1104], ["Si", 0.3333, 0.3333, 0.1104], ["Si", 0.5, 0.6667, 0.1104], ["Si", 0.5, 0.1667, 0.1104], ["Si", 0.6667, 0.5, 0.1104], ["Si", 0.8333, 0.8333, 0.1104], ["Si", 0.6667, 1.0, 0.1104], ["Si", 0.8333, 0.3333, 0.1104], ["Si", 0.0, 0.6667, 0.1104], ["Si", 0.0, 0.1667, 0.1104], ["C", 0.1667, 0.6667, 0.1242], ["C", 0.3333, 0.0, 0.1242], ["C", 0.1667, 0.1667, 0.1242], ["C", 0.3333, 0.5, 0.1242], ["C", 0.5, 0.8333, 0.1242], ["C", 0.5, 0.3333, 0.1242], ["C", 0.6667, 0.6667, 0.1242], ["C", 0.8333, 0.0, 0.1242], ["C", 0.6667, 0.1667, 0.1242], ["C", 0.8333, 0.5, 0.1242], ["C", 0.0, 0.8333, 0.1242], ["C", 0.0, 0.3333, 0.1242], ["Si", 0.1667, 0.6667, 0.1656], ["Si", 0.3333, 0.0, 0.1656], ["Si", 0.1667, 0.1667, 0.1656], ["Si", 0.3333, 0.5, 0.1656], ["Si", 0.5, 0.8333, 0.1656], ["Si", 0.5, 0.3333, 0.1656], ["Si", 0.6667, 0.6667, 0.1656], ["Si", 0.8333, 0.0, 0.1656], ["Si", 0.6667, 0.1667, 0.1656], ["Si", 0.8333, 0.5, 0.1656], ["Si", 0.0, 0.8333, 0.1656], ["Si", 0.0, 0.3333, 0.1656], ["C", 1.0, 0.5, 0.1793], ["C", 0.1667, 0.8333, 0.1793], ["C", 0.0, 0.0, 0.1793], ["C", 0.1667, 0.3333, 0.1793], ["C", 0.3333, 0.6667, 0.1793], ["C", 0.3333, 0.1667, 0.1793], ["C", 0.5, 0.5, 0.1793], ["C", 0.6667, 0.8333, 0.1793], ["C", 0.5, 1.0, 0.1793], ["C", 0.6667, 0.3333, 0.1793], ["C", 0.8333, 0.6667, 0.1793], ["C", 0.8333, 0.1667, 0.1793], ["Si", 1.0, 0.5, 0.2208], ["Si", 0.1667, 0.8333, 0.2208], ["Si", 0.0, 0.0, 0.2208], ["Si", 0.1667, 0.3333, 0.2208], ["Si", 0.3333, 0.6667, 0.2208], ["Si", 0.3333, 0.1667, 0.2208], ["Si", 0.5, 0.5, 0.2208], ["Si", 0.6667, 0.8333, 0.2208], ["Si", 0.5, 1.0, 0.2208], ["Si", 0.6667, 0.3333, 0.2208], ["Si", 0.8333, 0.6667, 0.2208], ["Si", 0.8333, 0.1667, 0.2208], ["C", 0.1667, 0.6667, 0.2346], ["C", 0.3333, 0.0, 0.2346], ["C", 0.1667, 0.1667, 0.2346], ["C", 0.3333, 0.5, 0.2346], ["C", 0.5, 0.8333, 0.2346], ["C", 0.5, 0.3333, 0.2346], ["C", 0.6667, 0.6667, 0.2346], ["C", 0.8333, 0.0, 0.2346], ["C", 0.6667, 0.1667, 0.2346], ["C", 0.8333, 0.5, 0.2346], ["C", 0.0, 0.8333, 0.2346], ["C", 0.0, 0.3333, 0.2346], ["H", 0.1667, 0.6667, 0.2581], ["H", 0.3333, 0.0, 0.2581], ["H", 0.1667, 0.1667, 0.2581], ["H", 0.3333, 0.5, 0.2581], ["H", 0.5, 0.8333, 0.2581], ["H", 0.5, 0.3333, 0.2581], ["H", 0.6667, 0.6667, 0.2581], ["H", 0.8333, 0.0, 0.2581], ["H", 0.6667, 0.1667, 0.2581], ["H", 0.8333, 0.5, 0.2581], ["H", 0.0, 0.8333, 0.2581], ["H", 0.0, 0.3333, 0.2581], ["O", 0.1675, 0.3291, 0.964], ["Ge", 0.6699, 0.5261, 0.9441], ["O", 0.8438, 0.3289, 0.6883], ["O", 0.3442, 0.6071, 0.807], ["O", 0.4761, 0.49, 0.6378], ["O", 0.7713, 0.3974, 0.8517], ["O", 0.6765, 0.0054, 0.6878], ["O", 0.6875, 0.8355, 0.964], ["O", 0.574, 0.086, 0.9124], ["O", 0.5168, 0.9063, 0.7936], ["O", 0.8852, 0.9175, 0.7204], ["O", 0.2553, 0.8546, 0.8557], ["Sc", 0.6872, 0.009, 0.8283], ["Sc", 0.8809, 0.8537, 0.9326], ["Sc", 0.5026, 0.6212, 0.8373], ["O", 0.8897, 0.3756, 0.9038], ["O", 0.3189, 0.6837, 0.7501], ["O", 0.3773, 0.4577, 0.9203], ["Ge", 0.1091, 0.8321, 0.8808], ["Ge", 0.9849, 0.3452, 0.6594], ["O", 0.7252, 0.6076, 0.7318], ["Sc", 0.3359, 0.5022, 0.666], ["O", 0.6449, 0.3191, 0.6368], ["Sc", 0.3417, 0.0171, 0.717], ["O", 0.4985, 0.9978, 0.9648], ["O", 0.2128, 0.5671, 0.9079], ["Sc", 0.7962, 0.5859, 0.8815], ["Sc", 0.8278, 0.7601, 0.8236], ["Ge", 0.2935, 0.2904, 0.7323], ["O", 0.628, 0.6269, 0.8017], ["Sc", 0.6527, 0.1903, 0.7672], ["O", 0.944, 0.993, 0.7822], ["Ge", 0.7104, 0.7573, 0.7209], ["O", 0.8307, 0.1586, 0.8599], ["O", 0.0275, 0.5985, 0.7398], ["O", 0.3302, 0.1737, 0.9107], ["O", 0.1012, 0.3975, 0.7745], ["O", 0.9629, 0.7447, 0.8535], ["O", 0.8847, 0.67, 0.7854], ["Sc", 0.842, 0.5045, 0.7147], ["O", 0.2922, 0.3162, 0.6938], ["O", 0.1727, 0.835, 0.6354], ["O", 0.1813, 0.8423, 0.9632], ["O", 0.3739, 0.4501, 0.7542], ["Ge", 0.8146, 0.1624, 0.7035], ["O", 0.3155, 0.85, 0.6921], ["O", 0.0413, 0.9481, 0.8961], ["O", 0.4927, 0.0127, 0.6365], ["O", 0.3968, 0.6612, 0.6939], ["O", 0.9957, 0.4854, 0.636], ["Ge", 0.4894, 0.847, 0.757], ["Ge", 0.0493, 0.7209, 0.7678], ["O", 0.7995, 0.1633, 0.9612], ["Ge", 0.1856, 0.4286, 0.8815], ["O", 0.1844, 0.7651, 0.7924], ["O", 0.7211, 0.6644, 0.9164], ["Ge", 0.8878, 0.3387, 0.8669], ["Sc", 0.9316, 0.0487, 0.8769], ["O", 0.3329, 0.1649, 0.6364], ["O", 0.8144, 0.1666, 0.7412], ["O", 0.6191, 0.8027, 0.7469], ["Sc", 0.8118, 0.9442, 0.6651], ["Sc", 0.4775, 0.8365, 0.6691], ["O", 0.851, 0.1892, 0.6365], ["Ge", 0.5936, 0.2659, 0.8358], ["O", 0.6784, 0.6328, 0.8565], ["Sc", 0.1191, 0.6646, 0.9358], ["O", 0.5254, 0.5139, 0.9653], ["Ge", 0.0378, 0.7902, 0.6619], ["Ge", 0.4937, 0.1695, 0.6522], ["O", 0.9653, 0.1675, 0.6832], ["Sc", 0.3636, 0.0349, 0.9375], ["Sc", 0.6741, 0.51, 0.7744], ["O", 0.0698, 0.4429, 0.8552], ["O", 0.994, 0.5096, 0.9633], ["Sc", 0.3311, 0.7918, 0.8201], ["O", 0.5524, 0.0881, 0.8443], ["O", 0.8318, 0.666, 0.9646], ["O", 0.2649, 0.8719, 0.9084], ["O", 0.3232, 0.1628, 0.9655], ["O", 0.4754, 0.3103, 0.8509], ["O", 0.0167, 0.0136, 0.9621], ["O", 0.4784, 0.164, 0.6888], ["Sc", 0.9525, 0.1929, 0.7746], ["O", 0.3227, 0.6586, 0.962], ["O", 0.4913, 0.7897, 0.9131], ["Sc", 0.1536, 0.151, 0.6657], ["O", 0.7234, 0.3745, 0.7465], ["O", 0.1041, 0.2491, 0.8946], ["O", 0.3686, 0.1871, 0.7416], ["O", 0.8725, 0.7111, 0.6395], ["O", 0.156, 0.3278, 0.6376], ["O", 0.1319, 0.4637, 0.6827], ["Sc", 0.7343, 0.2754, 0.9316], ["Sc", 0.1985, 0.6474, 0.7064], ["O", 0.1091, 0.9586, 0.6815], ["O", 0.3467, 0.4692, 0.8638], ["O", 0.9933, 0.0126, 0.6359], ["O", 0.1049, 0.1735, 0.7412], ["O", 0.782, 0.1664, 0.7974], ["O", 0.6719, 0.3634, 0.965], ["O", 0.349, 0.6745, 0.6372], ["O", 0.6422, 0.4064, 0.9125], ["O", 0.495, 0.0023, 0.742], ["O", 0.6827, 0.7527, 0.6838], ["Ge", 0.3796, 0.6175, 0.9281], ["O", 0.8257, 0.9345, 0.8395], ["Sc", 0.6481, 0.9612, 0.9373], ["Sc", 0.4419, 0.3569, 0.8904], ["Sc", 0.446, 0.9212, 0.881], ["O", 0.8129, 0.9763, 0.912], ["O", 0.501, 0.815, 0.8491], ["O", 0.9926, 0.6825, 0.9059], ["Sc", 0.1851, 0.2018, 0.9359], ["Ge", 0.2797, 0.5272, 0.773], ["O", 0.6554, 0.8649, 0.6356], ["Ge", 0.0141, 0.982, 0.7488], ["O", 0.1144, 0.8908, 0.7467], ["O", 0.0057, 0.6555, 0.6869], ["O", 0.6085, 0.308, 0.7982]]}, "structure_after_r2scan": {"lattice_angstrom": [[9.228, 5.328, 0.0], [-9.228, 5.328, 0.0], [0.0, 0.0, 45.612]], "sites_fractional": [["Si", 0.999, 0.4978, 0.6005], ["Si", 0.1659, 0.8318, 0.5999], ["Si", 0.9961, 0.0002, 0.5998], ["Si", 0.1647, 0.3329, 0.6005], ["Si", 0.3328, 0.6655, 0.6014], ["Si", 0.3312, 0.166, 0.5995], ["Si", 0.496, 0.4981, 0.6027], ["Si", 0.6631, 0.8361, 0.6008], ["Si", 0.4987, 0.9999, 0.5996], ["Si", 0.6633, 0.3326, 0.6009], ["Si", 0.8389, 0.6744, 0.6033], ["Si", 0.8356, 0.1707, 0.6006], ["C", 0.1658, 0.6652, 0.5872], ["C", 0.3323, 0.9999, 0.5866], ["C", 0.1655, 0.1668, 0.5872], ["C", 0.3316, 0.4992, 0.5872], ["C", 0.4968, 0.8333, 0.5868], ["C", 0.4982, 0.3334, 0.5871], ["C", 0.6671, 0.6677, 0.5895], ["C", 0.8308, 0.0013, 0.5868], ["C", 0.6667, 0.1674, 0.5872], ["C", 0.8318, 0.5023, 0.5889], ["C", 0.0008, 0.8354, 0.5868], ["C", 0.0005, 0.3338, 0.5862], ["Si", 0.1667, 0.6659, 0.5458], ["Si", 0.3331, 0.9998, 0.5453], ["Si", 0.1667, 0.1668, 0.5455], ["Si", 0.3328, 0.4998, 0.5459], ["Si", 0.4992, 0.8331, 0.5455], ["Si", 0.4997, 0.3336, 0.5457], ["Si", 0.667, 0.6666, 0.5468], ["Si", 0.8326, 0.0002, 0.5456], ["Si", 0.6668, 0.1666, 0.5456], ["Si", 0.8327, 0.5007, 0.5464], ["Si", 0.9996, 0.8332, 0.5456], ["Si", 0.0004, 0.3335, 0.5453], ["C", 0.1667, 0.5, 0.5319], ["C", 0.3333, 0.8333, 0.5319], ["C", 0.1667, 1.0, 0.5319], ["C", 0.3333, 0.3333, 0.5319], ["C", 0.5, 0.6667, 0.5319], ["C", 0.5, 0.1667, 0.5319], ["C", 0.6667, 0.5, 0.5319], ["C", 0.8333, 0.8333, 0.5319], ["C", 0.6667, 1.0, 0.5319], ["C", 0.8333, 0.3333, 0.5319], ["C", 0.0, 0.6667, 0.5319], ["C", 0.0, 0.1667, 0.5319], ["Si", 0.1667, 0.5, 0.4904], ["Si", 0.3333, 0.8333, 0.4904], ["Si", 0.1667, 1.0, 0.4904], ["Si", 0.3333, 0.3333, 0.4904], ["Si", 0.5, 0.6667, 0.4904], ["Si", 0.5, 0.1667, 0.4904], ["Si", 0.6667, 0.5, 0.4904], ["Si", 0.8333, 0.8333, 0.4904], ["Si", 0.6667, 1.0, 0.4904], ["Si", 0.8333, 0.3333, 0.4904], ["Si", 0.0, 0.6667, 0.4904], ["Si", 0.0, 0.1667, 0.4904], ["C", 0.1667, 0.6667, 0.4766], ["C", 0.3333, 0.0, 0.4766], ["C", 0.1667, 0.1667, 0.4766], ["C", 0.3333, 0.5, 0.4766], ["C", 0.5, 0.8333, 0.4766], ["C", 0.5, 0.3333, 0.4766], ["C", 0.6667, 0.6667, 0.4766], ["C", 0.8333, 0.0, 0.4766], ["C", 0.6667, 0.1667, 0.4766], ["C", 0.8333, 0.5, 0.4766], ["C", 0.0, 0.8333, 0.4766], ["C", 0.0, 0.3333, 0.4766], ["Si", 0.1667, 0.6667, 0.4352], ["Si", 0.3333, 0.0, 0.4352], ["Si", 0.1667, 0.1667, 0.4352], ["Si", 0.3333, 0.5, 0.4352], ["Si", 0.5, 0.8333, 0.4352], ["Si", 0.5, 0.3333, 0.4352], ["Si", 0.6667, 0.6667, 0.4352], ["Si", 0.8333, 0.0, 0.4352], ["Si", 0.6667, 0.1667, 0.4352], ["Si", 0.8333, 0.5, 0.4352], ["Si", 0.0, 0.8333, 0.4352], ["Si", 0.0, 0.3333, 0.4352], ["C", 1.0, 0.5, 0.4215], ["C", 0.1667, 0.8333, 0.4215], ["C", 0.0, 0.0, 0.4215], ["C", 0.1667, 0.3333, 0.4215], ["C", 0.3333, 0.6667, 0.4215], ["C", 0.3333, 0.1667, 0.4215], ["C", 0.5, 0.5, 0.4215], ["C", 0.6667, 0.8333, 0.4215], ["C", 0.5, 1.0, 0.4215], ["C", 0.6667, 0.3333, 0.4215], ["C", 0.8333, 0.6667, 0.4215], ["C", 0.8333, 0.1667, 0.4215], ["Si", 1.0, 0.5, 0.38], ["Si", 0.1667, 0.8333, 0.38], ["Si", 0.0, 0.0, 0.38], ["Si", 0.1667, 0.3333, 0.38], ["Si", 0.3333, 0.6667, 0.38], ["Si", 0.3333, 0.1667, 0.38], ["Si", 0.5, 0.5, 0.38], ["Si", 0.6667, 0.8333, 0.38], ["Si", 0.5, 1.0, 0.38], ["Si", 0.6667, 0.3333, 0.38], ["Si", 0.8333, 0.6667, 0.38], ["Si", 0.8333, 0.1667, 0.38], ["C", 0.1667, 0.6667, 0.3662], ["C", 0.3333, 0.0, 0.3662], ["C", 0.1667, 0.1667, 0.3662], ["C", 0.3333, 0.5, 0.3662], ["C", 0.5, 0.8333, 0.3662], ["C", 0.5, 0.3333, 0.3662], ["C", 0.6667, 0.6667, 0.3662], ["C", 0.8333, 0.0, 0.3662], ["C", 0.6667, 0.1667, 0.3662], ["C", 0.8333, 0.5, 0.3662], ["C", 0.0, 0.8333, 0.3662], ["C", 0.0, 0.3333, 0.3662], ["H", 0.1667, 0.6667, 0.3427], ["H", 0.3333, 0.0, 0.3427], ["H", 0.1667, 0.1667, 0.3427], ["H", 0.3333, 0.5, 0.3427], ["H", 0.5, 0.8333, 0.3427], ["H", 0.5, 0.3333, 0.3427], ["H", 0.6667, 0.6667, 0.3427], ["H", 0.8333, 0.0, 0.3427], ["H", 0.6667, 0.1667, 0.3427], ["H", 0.8333, 0.5, 0.3427], ["H", 0.0, 0.8333, 0.3427], ["H", 0.0, 0.3333, 0.3427], ["Si", 0.9986, 0.4984, 0.9993], ["Si", 0.1691, 0.833, 0.9993], ["Si", 0.0042, 0.0031, 0.9987], ["Si", 0.1656, 0.3314, 0.9996], ["Si", 0.3331, 0.6621, 0.9992], ["Si", 0.3321, 0.1653, 0.0011], ["Si", 0.5043, 0.5008, 0.0012], ["Si", 0.6724, 0.8313, 0.0003], ["Si", 0.4991, 0.9982, 0.0004], ["Si", 0.6673, 0.3364, 0.0017], ["Si", 0.8351, 0.6654, 0.0016], ["Si", 0.8277, 0.1644, 0.9974], ["C", 0.1681, 0.6654, 0.013], ["C", 0.3334, 0.9986, 0.0141], ["C", 0.1667, 0.1665, 0.0142], ["C", 0.3348, 0.4988, 0.0132], ["C", 0.5015, 0.8304, 0.0126], ["C", 0.4995, 0.3327, 0.0143], ["C", 0.6693, 0.6663, 0.015], ["C", 0.8359, 0.0022, 0.0126], ["C", 0.6655, 0.1671, 0.0134], ["C", 0.8349, 0.5, 0.0148], ["C", 0.0022, 0.8345, 0.0128], ["C", 0.9971, 0.3306, 0.0124], ["Si", 0.1671, 0.6664, 0.0547], ["Si", 0.3331, 0.9995, 0.0552], ["Si", 0.166, 0.1663, 0.0552], ["Si", 0.3335, 0.4998, 0.0549], ["Si", 0.4999, 0.8323, 0.0547], ["Si", 0.4996, 0.333, 0.0555], ["Si", 0.6671, 0.6668, 0.0557], ["Si", 0.8344, 0.0011, 0.0545], ["Si", 0.6667, 0.1669, 0.055], ["Si", 0.8338, 0.4999, 0.0556], ["Si", 0.0005, 0.8338, 0.0548], ["Si", 0.9987, 0.3321, 0.0544], ["C", 0.1667, 0.5, 0.0689], ["C", 0.3333, 0.8333, 0.0689], ["C", 0.1667, 1.0, 0.0689], ["C", 0.3333, 0.3333, 0.0689], ["C", 0.5, 0.6667, 0.0689], ["C", 0.5, 0.1667, 0.0689], ["C", 0.6667, 0.5, 0.0689], ["C", 0.8333, 0.8333, 0.0689], ["C", 0.6667, 1.0, 0.0689], ["C", 0.8333, 0.3333, 0.0689], ["C", 0.0, 0.6667, 0.0689], ["C", 0.0, 0.1667, 0.0689], ["Si", 0.1667, 0.5, 0.1104], ["Si", 0.3333, 0.8333, 0.1104], ["Si", 0.1667, 1.0, 0.1104], ["Si", 0.3333, 0.3333, 0.1104], ["Si", 0.5, 0.6667, 0.1104], ["Si", 0.5, 0.1667, 0.1104], ["Si", 0.6667, 0.5, 0.1104], ["Si", 0.8333, 0.8333, 0.1104], ["Si", 0.6667, 1.0, 0.1104], ["Si", 0.8333, 0.3333, 0.1104], ["Si", 0.0, 0.6667, 0.1104], ["Si", 0.0, 0.1667, 0.1104], ["C", 0.1667, 0.6667, 0.1242], ["C", 0.3333, 0.0, 0.1242], ["C", 0.1667, 0.1667, 0.1242], ["C", 0.3333, 0.5, 0.1242], ["C", 0.5, 0.8333, 0.1242], ["C", 0.5, 0.3333, 0.1242], ["C", 0.6667, 0.6667, 0.1242], ["C", 0.8333, 0.0, 0.1242], ["C", 0.6667, 0.1667, 0.1242], ["C", 0.8333, 0.5, 0.1242], ["C", 0.0, 0.8333, 0.1242], ["C", 0.0, 0.3333, 0.1242], ["Si", 0.1667, 0.6667, 0.1656], ["Si", 0.3333, 0.0, 0.1656], ["Si", 0.1667, 0.1667, 0.1656], ["Si", 0.3333, 0.5, 0.1656], ["Si", 0.5, 0.8333, 0.1656], ["Si", 0.5, 0.3333, 0.1656], ["Si", 0.6667, 0.6667, 0.1656], ["Si", 0.8333, 0.0, 0.1656], ["Si", 0.6667, 0.1667, 0.1656], ["Si", 0.8333, 0.5, 0.1656], ["Si", 0.0, 0.8333, 0.1656], ["Si", 0.0, 0.3333, 0.1656], ["C", 1.0, 0.5, 0.1793], ["C", 0.1667, 0.8333, 0.1793], ["C", 0.0, 0.0, 0.1793], ["C", 0.1667, 0.3333, 0.1793], ["C", 0.3333, 0.6667, 0.1793], ["C", 0.3333, 0.1667, 0.1793], ["C", 0.5, 0.5, 0.1793], ["C", 0.6667, 0.8333, 0.1793], ["C", 0.5, 1.0, 0.1793], ["C", 0.6667, 0.3333, 0.1793], ["C", 0.8333, 0.6667, 0.1793], ["C", 0.8333, 0.1667, 0.1793], ["Si", 1.0, 0.5, 0.2208], ["Si", 0.1667, 0.8333, 0.2208], ["Si", 0.0, 0.0, 0.2208], ["Si", 0.1667, 0.3333, 0.2208], ["Si", 0.3333, 0.6667, 0.2208], ["Si", 0.3333, 0.1667, 0.2208], ["Si", 0.5, 0.5, 0.2208], ["Si", 0.6667, 0.8333, 0.2208], ["Si", 0.5, 1.0, 0.2208], ["Si", 0.6667, 0.3333, 0.2208], ["Si", 0.8333, 0.6667, 0.2208], ["Si", 0.8333, 0.1667, 0.2208], ["C", 0.1667, 0.6667, 0.2346], ["C", 0.3333, 0.0, 0.2346], ["C", 0.1667, 0.1667, 0.2346], ["C", 0.3333, 0.5, 0.2346], ["C", 0.5, 0.8333, 0.2346], ["C", 0.5, 0.3333, 0.2346], ["C", 0.6667, 0.6667, 0.2346], ["C", 0.8333, 0.0, 0.2346], ["C", 0.6667, 0.1667, 0.2346], ["C", 0.8333, 0.5, 0.2346], ["C", 0.0, 0.8333, 0.2346], ["C", 0.0, 0.3333, 0.2346], ["H", 0.1667, 0.6667, 0.2581], ["H", 0.3333, 0.0, 0.2581], ["H", 0.1667, 0.1667, 0.2581], ["H", 0.3333, 0.5, 0.2581], ["H", 0.5, 0.8333, 0.2581], ["H", 0.5, 0.3333, 0.2581], ["H", 0.6667, 0.6667, 0.2581], ["H", 0.8333, 0.0, 0.2581], ["H", 0.6667, 0.1667, 0.2581], ["H", 0.8333, 0.5, 0.2581], ["H", 0.0, 0.8333, 0.2581], ["H", 0.0, 0.3333, 0.2581], ["O", 0.1673, 0.3271, 0.9644], ["Ge", 0.6678, 0.5137, 0.9446], ["O", 0.8433, 0.311, 0.6881], ["O", 0.3371, 0.5759, 0.8069], ["O", 0.4752, 0.4832, 0.6376], ["O", 0.7598, 0.3643, 0.8517], ["O", 0.6745, 0.9817, 0.688], ["O", 0.6883, 0.829, 0.9645], ["O", 0.5653, 0.0632, 0.9116], ["O", 0.5073, 0.8724, 0.7938], ["O", 0.8785, 0.8857, 0.7213], ["O", 0.2469, 0.8233, 0.856], ["Sc", 0.6802, 0.9771, 0.8279], ["Sc", 0.8756, 0.8418, 0.934], ["Sc", 0.4952, 0.5912, 0.8375], ["O", 0.8729, 0.3401, 0.9037], ["O", 0.3126, 0.6589, 0.7497], ["O", 0.3696, 0.431, 0.9208], ["Ge", 0.1, 0.8007, 0.8807], ["Ge", 0.9837, 0.3422, 0.6581], ["O", 0.7153, 0.577, 0.7319], ["Sc", 0.3354, 0.491, 0.6657], ["O", 0.6429, 0.3142, 0.637], ["Sc", 0.3475, 0.0024, 0.7171], ["O", 0.4968, 0.9941, 0.9646], ["O", 0.2082, 0.5424, 0.9087], ["Sc", 0.7915, 0.5578, 0.8822], ["Sc", 0.8183, 0.7255, 0.8239], ["Ge", 0.2901, 0.2687, 0.7316], ["O", 0.6208, 0.5927, 0.8022], ["Sc", 0.653, 0.1652, 0.7665], ["O", 0.9425, 0.9698, 0.7822], ["Ge", 0.7029, 0.7282, 0.7212], ["O", 0.8281, 0.1304, 0.8584], ["O", 0.0231, 0.5753, 0.7392], ["O", 0.3188, 0.1517, 0.9105], ["O", 0.0926, 0.3724, 0.7741], ["O", 0.9537, 0.7139, 0.8534], ["O", 0.8781, 0.6409, 0.7852], ["Sc", 0.8371, 0.4817, 0.7143], ["O", 0.2898, 0.3016, 0.6937], ["O", 0.1699, 0.827, 0.6356], ["O", 0.1791, 0.8345, 0.9632], ["O", 0.366, 0.4247, 0.7543], ["Ge", 0.815, 0.142, 0.7022], ["O", 0.309, 0.8365, 0.6916], ["O", 0.0281, 0.9137, 0.8959], ["O", 0.492, 0.0068, 0.6365], ["O", 0.3938, 0.6517, 0.6933], ["O", 0.9963, 0.4856, 0.6361], ["Ge", 0.4842, 0.8191, 0.757], ["Ge", 0.044, 0.6939, 0.7678], ["O", 0.7934, 0.1513, 0.9615], ["Ge", 0.1769, 0.404, 0.882], ["O", 0.176, 0.7308, 0.7927], ["O", 0.7264, 0.6488, 0.9163], ["Ge", 0.8774, 0.3072, 0.8668], ["Sc", 0.9257, 0.0203, 0.8767], ["O", 0.3312, 0.1587, 0.6369], ["O", 0.8129, 0.1444, 0.74], ["O", 0.613, 0.7719, 0.7479], ["Sc", 0.8098, 0.9142, 0.6658], ["Sc", 0.4737, 0.8265, 0.668], ["O", 0.8512, 0.1886, 0.6365], ["Ge", 0.5838, 0.2335, 0.8355], ["O", 0.6655, 0.5933, 0.8569], ["Sc", 0.1233, 0.6517, 0.9364], ["O", 0.525, 0.5121, 0.9651], ["Ge", 0.0332, 0.7764, 0.6618], ["Ge", 0.4921, 0.163, 0.6521], ["O", 0.9613, 0.1402, 0.6834], ["Sc", 0.3519, 0.0167, 0.9375], ["Sc", 0.6675, 0.4794, 0.7741], ["O", 0.0603, 0.4174, 0.8561], ["O", 0.9932, 0.5041, 0.9639], ["Sc", 0.3232, 0.7593, 0.8205], ["O", 0.5461, 0.0565, 0.844], ["O", 0.8288, 0.6585, 0.9652], ["O", 0.2598, 0.8508, 0.9086], ["O", 0.3244, 0.1579, 0.9654], ["O", 0.4608, 0.2709, 0.8507], ["O", 0.016, 0.0083, 0.9622], ["O", 0.4824, 0.1506, 0.6888], ["Sc", 0.9482, 0.1659, 0.7736], ["O", 0.3191, 0.6477, 0.962], ["O", 0.4863, 0.7653, 0.9141], ["Sc", 0.1437, 0.1374, 0.6655], ["O", 0.7244, 0.3513, 0.7466], ["O", 0.0951, 0.2247, 0.8953], ["O", 0.3698, 0.17, 0.7414], ["O", 0.8684, 0.7056, 0.6396], ["O", 0.1531, 0.322, 0.6375], ["O", 0.1279, 0.4481, 0.6828], ["Sc", 0.7189, 0.2535, 0.9319], ["Sc", 0.194, 0.633, 0.7058], ["O", 0.095, 0.9426, 0.6812], ["O", 0.3372, 0.4414, 0.8641], ["O", 0.9888, 0.0047, 0.6355], ["O", 0.1026, 0.1469, 0.7406], ["O", 0.7751, 0.132, 0.7963], ["O", 0.6715, 0.3581, 0.9653], ["O", 0.3451, 0.6659, 0.6372], ["O", 0.6322, 0.3868, 0.913], ["O", 0.4926, 0.9766, 0.7423], ["O", 0.6762, 0.7231, 0.6842], ["Ge", 0.3741, 0.5924, 0.9292], ["O", 0.813, 0.8977, 0.84], ["Sc", 0.6426, 0.9452, 0.9371], ["Sc", 0.4346, 0.3315, 0.8897], ["Sc", 0.4385, 0.8942, 0.8813], ["O", 0.8068, 0.9585, 0.912], ["O", 0.4921, 0.7835, 0.8494], ["O", 0.9925, 0.6471, 0.9047], ["Sc", 0.1875, 0.1987, 0.9371], ["Ge", 0.2712, 0.5012, 0.7726], ["O", 0.6554, 0.8541, 0.6362], ["Ge", 0.0114, 0.9561, 0.7487], ["O", 0.1143, 0.8676, 0.7478], ["O", 1.0, 0.6408, 0.6867], ["O", 0.603, 0.2766, 0.7979]]}, "definitions": "The barrier for holes is the channel's valence edge less the insulator's, and that for electrons is the insulator's conduction edge less the channel's. By our own rule, the glass's valence edge passes over one filled level for every 20 anions, which in oxides usually puts it 0.2 to 0.7 eV under the highest, and with nitrogen can put it further. Its conduction edge passes over up to as many empty levels that are spread over fewer than ten atoms.", "run_times": ["r²SCAN and HSE06 on the channel's crystal (8 atoms): 8 s on 16 vCPUs (Intel Xeon).", "melt, quench and vibrations of the glass with PET-MAD, 6 runs (108 atoms): 960 to 2,098 s each on 4 vCPUs (AMD EPYC, Intel Xeon).", "r²SCAN relaxation of the glass in the DFT code, 6 runs (108 atoms): 182 to 1,294 s each on 16 vCPUs (Intel Xeon).", "levels of the glass in the DFT code, once with HSE06 and twice with dielectric-dependent PBE0, 6 runs (108 atoms): 480 to 925 s each on 16 vCPUs (Intel Xeon).", "melt and quench of the insulator on the channel with PET-MAD, 10 runs (288 atoms): 1,098 to 3,209 s each on 16 vCPUs (AMD EPYC).", "r²SCAN relaxation of the stack in the DFT code, 10 runs (384 atoms): 217 to 687 s each on 16 vCPUs (Intel Xeon)."]}